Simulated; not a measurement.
{"formula": "MgAl2O4", "space_group": "Fd-3m", "property": "a dopant's or impurity's charge states, levels and formation energy", "of": {"defect": "Pb on Mg's site"}, "series": ["Guests on Mg's site in MgAl2O4 (Fd-3m)", "Pb on Mg's site in different crystals"], "results": {"r²SCAN": {"method": {"name": "r²SCAN supercell at one k-point, searched from several starting structures in PBEsol, corrected for its size, and set against HSE06's band edges, with the energies of the states that are stable or nearly so from a larger supercell of 182 atoms", "program": "VASP 6.6.1 for the supercells and the alignment of the band edges, and our DFT code for the host's permittivities, gap in HSE06 and competing phases, with our own scripts for the search, the relaxations and the size correction", "known_error": "As it's run here, against 16 measured levels of s and p elements on a site (12 in Si or Ge), this method was 0.09 eV off on average, or 7% of the gap (34% at worst), where guessing mid-gap is 31% off. That passed our mark. It gave no value for 2 more. The tests of the method as it's run here weren't blind: the calculation, and our rules for which values count, were refined after results on those cases had been seen, though nothing was fitted to them. Formation energies were checked only for 8 interstitial 3d metals in Si, and were 0.43 eV (16%) from measured ones on average, and mostly too low.", "formation_energies": "They are VASP's, all lowered by 0.11 eV, which is our DFT code's difference from it on single points at a charge of 0, each with its own elements. That is because VASP's PAW files here are lighter."}, "values": {"host_band_gap_in_HSE06_eV": 7.18, "stable_charges": [2, 1, 0], "further_charges_may_be_stable": true, "transition_levels": [{"charges": "+2/+1", "above_valence_band_eV": 2.56, "below_conduction_band_eV": 4.62}, {"charges": "+1/0", "above_valence_band_eV": 3.4, "below_conduction_band_eV": 3.79}], "formation_energy_with_fermi_level_at_valence_band_top_eV": {"+2": -2.99, "+1": -0.43, "0": 2.96}, "formation_energy_with_fermi_level_in_mid_gap_eV": 2.96, "growth_for_these_energies": {"favours_the_defect": "most", "chemical_potentials_from_elements_at_0_K_eV": {"Pb": -1.39, "Mg": -5.14}, "in_equilibrium_with": ["solid PbO from the Materials Project", "solid Al₂O₃ from the Materials Project"]}, "unpaired_electrons": {"+2": 0, "+1": 1, "0": 0}, "capture_of_a_carrier": {"charge_before": 1, "captures": "electron", "zero_phonon_line_eV": 3.79, "relaxation_energy_eV": 1.01, "mean_phonon_energy_meV": 91, "huang_rhys_factor": 11.0, "classical_barrier_to_nonradiative_capture_eV": 1.92, "emission_peak_if_radiative_eV": 2.78, "emission_width_at_300_K_eV": 0.73}}, "bader_charges": {"method": "Bader's partition of r²SCAN's density in our DFT code, on VASP's structures and spins, in units of e. They are usually much smaller than formal charges.", "by_the_cell's_charge": {"+2": {"guest": 2.12, "atom_that_it_replaces": 1.75, "nearest_neighbours": [{"element": "O", "count": 4, "mean_charge": -1.45, "in_the_perfect_crystal": -1.73}]}, "+1": {"guest": 1.7, "atom_that_it_replaces": 1.75, "nearest_neighbours": [{"element": "O", "count": 4, "mean_charge": -1.54, "in_the_perfect_crystal": -1.73}]}, "0": {"guest": 1.37, "atom_that_it_replaces": 1.75, "nearest_neighbours": [{"element": "O", "count": 4, "mean_charge": -1.65, "in_the_perfect_crystal": -1.73}]}}}, "second_code": {"method": "Our DFT code repeated the stable states in r²SCAN as single points on VASP's structures and spins, with its own PAW files and its own energies of the elements. It then searched each for a lower electronic state, with the spin free and the atoms held. The structures, the band edges, any change in a larger supercell and any hydrogen-like estimate are taken from the first calculation, so those aren't checked.", "levels_above_valence_band": {"(+2/+1)": {"VASP_eV": 2.56, "dft_eV": 2.6, "difference_as_percent_of_the_gap": 0.6}, "(+1/0)": {"VASP_eV": 3.4, "dft_eV": 3.4, "difference_as_percent_of_the_gap": 0.1}}, "formation_energy_from_the_elements_in_mid_gap": {"VASP_eV": 6.82, "dft_eV": 6.71, "difference_as_percent": -1.6}, "search_by_charge": {"+2": "It found no state more than 0.05 eV lower.", "+1": "It found no state more than 0.05 eV lower.", "0": "It found no state more than 0.05 eV lower."}}, "g0w0": {"method": "Our DFT code ran G₀W₀ from r²SCAN, without spin–orbit coupling, on the host's own cell, with a k-mesh of 3×3×3, and on the defect's closed shells, with the supercell's 84 sites and one k-point. A closed shell's quasiparticle gives the level with the atoms held, and our own code corrects that for the cell's size, taking its charge as a point. VASP's energy of the relaxation that follows is added where an electron leaves, and subtracted where one arrives. A level that takes several electrons at once is the mean of its steps. These levels weren't converged in the cell's size or checked against measurements, and a d or f level can depend strongly on the functional from which G₀W₀ starts.", "host's_gap_eV": 8.76, "levels": {"(+2/+1)": {"r²SCAN's_level_as_percent_of_HSE06's_gap": 36, "G₀W₀'s_level_above_its_valence_band_eV": 3.2, "as_percent_of_its_gap": 37, "steps": [{"from_charge": 2, "to_charge": 1, "G₀W₀'s_level_with_the_atoms_held_eV": 4.48, "r²SCAN's_relaxation_energy_eV": 1.22, "change_in_a_larger_supercell_eV": -0.06}]}, "(+1/0)": {"r²SCAN's_level_as_percent_of_HSE06's_gap": 47, "G₀W₀'s_level_above_its_valence_band_eV": 3.96, "as_percent_of_its_gap": 45, "steps": [{"from_charge": 0, "to_charge": 1, "G₀W₀'s_level_with_the_atoms_held_eV": 3.09, "r²SCAN's_relaxation_energy_eV": 0.98, "change_in_a_larger_supercell_eV": -0.12}]}}}}, "HSE06": {"method": {"name": "HSE06 supercell at one k-point, with the atoms relaxed from where r²SCAN left them after a search in PBEsol, and corrected for its size, with r²SCAN's changes of energy in a larger supercell of 182 atoms", "program": "Our DFT code, after the semilocal runs in VASP 6.6.1, with our own scripts for the search, the relaxations and the size correction", "known_error": "As it's run here, against 18 measured levels of s and p elements on a site (13 in Si or Ge), this method was 0.08 eV off on average, or 9% of the gap (36% at worst), and mostly too high, where guessing mid-gap is 32% off. That passed our mark. The tests of the method as it's run here weren't blind: the calculation, and our rules for which values count, were refined after results on those cases had been seen, though nothing was fitted to them."}, "values": {"host_band_gap_eV": 7.18, "stable_charges": [2, 1, 0], "further_charges_may_be_stable": true, "transition_levels": [{"charges": "+2/+1", "above_valence_band_eV": 2.6, "below_conduction_band_eV": 4.58}, {"charges": "+1/0", "above_valence_band_eV": 3.32, "below_conduction_band_eV": 3.86}], "capture_of_a_carrier": {"charge_before": 1, "captures": "electron", "zero_phonon_line_eV": 3.86, "relaxation_energy_eV": 1.14, "mean_phonon_energy_meV": 92, "huang_rhys_factor": 12.4, "classical_barrier_to_nonradiative_capture_eV": 1.63, "emission_peak_if_radiative_eV": 2.72, "emission_width_at_300_K_eV": 0.78}}}, "DD-RSH-CAM": {"method": {"name": "DD-RSH-CAM supercell at one k-point, with the atoms relaxed from where r²SCAN left them after a search in PBEsol, and corrected for its size, with r²SCAN's changes of energy in a larger supercell of 182 atoms", "program": "Our DFT code, after the semilocal runs in VASP 6.6.1, with our own scripts for the search, the relaxations and the size correction", "known_error": "As it's run here, against 16 measured levels of s and p elements on a site (13 in Si or Ge), this method was 0.10 eV off on average, or 10% of the gap (42% at worst), and mostly too high, where guessing mid-gap is 31% off. That passed our mark. It gave no value for 2 more. The tests of the method as it's run here weren't blind: the calculation, and our rules for which values count, were refined after results on those cases had been seen, though nothing was fitted to them."}, "values": {"host_band_gap_eV": 9.23, "stable_charges": [2, 1, 0], "further_charges_may_be_stable": true, "transition_levels": [{"charges": "+2/+1", "above_valence_band_eV": 4.08, "below_conduction_band_eV": 5.16}, {"charges": "+1/0", "above_valence_band_eV": 4.72, "below_conduction_band_eV": 4.51}], "capture_of_a_carrier": {"charge_before": 0, "captures": "hole", "zero_phonon_line_eV": 4.72, "relaxation_energy_eV": 1.15, "mean_phonon_energy_meV": 87, "huang_rhys_factor": 13.3, "classical_barrier_to_nonradiative_capture_eV": 2.76, "emission_peak_if_radiative_eV": 3.57, "emission_width_at_300_K_eV": 0.77}}}}, "agreement": "The functionals r²SCAN, HSE06 and DD-RSH-CAM agree that this defect can turn positive (a donor level), and that it is stable at a charge of +2, +1 and 0. A level counts here however deep it is, and needn't dope the crystal. Further charges may be stable in each. Of the levels that can be compared, (+2/+1) differs most: r²SCAN, HSE06 and DD-RSH-CAM put it 36%, 36% and 44% of the way up their gaps, and differ by 8% of the gap. These results aren't independent: the hybrids start from r²SCAN's structures and spins, or from each other's, and try no other charge, and r²SCAN takes HSE06's band edges.", "formation_energy_from_the_elements_in_mid_gap": {"about": "The guest comes from its element at 0 K, and any atom that it replaces returns to its own, so no compound limits their chemical potentials. The Fermi level is in the middle of HSE06's gap, and each method has its own lowest charge there. The elements have r²SCAN's structures and magnetic orders in each method, but for weak moments and moves worth under 0.05 eV, and any change that r²SCAN found in a larger supercell is added in each. Unless it's noted otherwise, the r²SCAN and rev-vdW-DF2 values are VASP's, shifted by our DFT code's difference from it on single points in r²SCAN. The HSE06 value comes from the same code and supercells as its levels, with no dispersion forces. The rev-vdW-DF2 value comes from single points in VASP on r²SCAN's structures and spins, at each charge within 0.5 eV of the lowest in r²SCAN. HSE06's and rev-vdW-DF2's formation energies haven't been checked against measurements.", "r²SCAN": {"program": "VASP, shifted towards our DFT code", "charge": 0, "energy_eV": 6.71}, "HSE06": {"program": "our DFT code", "charge": 0, "energy_eV": 6.83, "by_charge_with_fermi_level_at_valence_band_top_eV": {"+2": 0.91, "+1": 3.51, "0": 6.83}}, "rev-vdW-DF2": {"program": "VASP, shifted towards our DFT code", "charge": 0, "energy_eV": 6.65}, "agreement": {"on_the_sign": "they agree", "spread_eV": 0.18, "spread_as_percent_of_the_mean_size": 3}}, "explaining_quantities": {"about": "These are for the first supercell, and the charges that came out stable, except those whose energy is only an estimate. Each functional relaxes from the last one's structure, and stops once it's predicted to gain under 8 meV more (16 in r²SCAN, after its first step), so distances may be a few hundredths of an Å off its own minimum, or still the last one's. One k-point can split bonds that should be equal, by as much as 6% for a soft centre in a narrow gap, and so a splitting of that size doesn't show a real distortion. A guest's move off its site may be false too. Orbitals are Kohn–Sham ones at the supercell's one k-point, which misses the band edges, and count from that functional's own valence-band top with no correction for the cell's charge, so they aren't transition levels. The nearest atoms needn't all be bonded.", "host_band_edges_on_r²SCAN's_structure_with_the_mean_potentials_aligned": {"r²SCAN": {"valence_band_top_eV": 0.0, "conduction_band_bottom_eV": 6.2}, "HSE06": {"valence_band_top_eV": -0.86, "conduction_band_bottom_eV": 6.32}}, "host_static_permittivity_in_r²SCAN_principal_values": [8.0, 8.0, 8.0], "r²SCAN": {"moments_and_shares": "within VASP's atomic spheres", "nearest_atoms_of_the_replaced_atom_Å": {"O": [1.94, 1.94, 1.94, 1.94]}, "by_charge": {"+2": {"nearest_atoms_Å": {"O": [2.01, 2.01, 2.01, 2.01]}, "guest_off_its_site_Å": 0.01, "largest_move_of_a_host_atom_Å": 0.08, "the_cell's_moment_μB": 0, "highest_filled_orbital": {"eV": -0.09, "percent_on_the_guest": 0}, "lowest_empty_orbital": {"eV": 2.73, "percent_on_the_guest": 32}}, "+1": {"no_atom_moved_in_this_functional": true, "nearest_atoms_Å": {"O": [2.11, 2.11, 2.11, 2.12]}, "guest_off_its_site_Å": 0.0, "largest_move_of_a_host_atom_Å": 0.18, "the_cell's_moment_μB": 1, "moment_on_the_guest_μB": 0.22, "highest_filled_orbital": {"eV": 2.16, "percent_on_the_guest": 30}, "lowest_empty_orbital": {"eV": 2.99, "percent_on_the_guest": 31}}, "0": {"no_atom_moved_in_this_functional": true, "nearest_atoms_Å": {"O": [2.19, 2.19, 2.19, 2.19]}, "guest_off_its_site_Å": 0.01, "largest_move_of_a_host_atom_Å": 0.25, "the_cell's_moment_μB": 0, "highest_filled_orbital": {"eV": 2.75, "percent_on_the_guest": 29}, "lowest_empty_orbital": {"eV": 6.97, "percent_on_the_guest": 11}}}}, "HSE06": {"moments_and_shares": "Hirshfeld's and Voronoi's, in our DFT code", "nearest_atoms_of_the_replaced_atom_Å": {"O": [1.94, 1.94, 1.94, 1.94]}, "by_charge": {"+2": {"nearest_atoms_Å": {"O": [2.0, 2.0, 2.0, 2.0]}, "guest_off_its_site_Å": 0.01, "largest_move_of_a_host_atom_Å": 0.08, "the_cell's_moment_μB": 0, "highest_filled_orbital": {"eV": -0.1, "percent_on_the_guest": 0}, "lowest_empty_orbital": {"eV": 4.07, "percent_on_the_guest": 33}}, "+1": {"nearest_atoms_Å": {"O": [2.1, 2.1, 2.1, 2.1]}, "guest_off_its_site_Å": 0.0, "largest_move_of_a_host_atom_Å": 0.16, "the_cell's_moment_μB": 1, "moment_on_the_guest_μB": 0.3, "highest_filled_orbital": {"eV": 2.66, "percent_on_the_guest": 32}, "lowest_empty_orbital": {"eV": 4.31, "percent_on_the_guest": 32}}, "0": {"nearest_atoms_Å": {"O": [2.18, 2.18, 2.18, 2.19]}, "guest_off_its_site_Å": 0.01, "largest_move_of_a_host_atom_Å": 0.24, "the_cell's_moment_μB": 0, "highest_filled_orbital": {"eV": 3.1, "percent_on_the_guest": 31}, "lowest_empty_orbital": {"eV": 7.97, "percent_on_the_guest": 7}}}}, "DD-RSH-CAM": {"moments_and_shares": "Hirshfeld's and Voronoi's, in our DFT code", "nearest_atoms_of_the_replaced_atom_Å": {"O": [1.95, 1.95, 1.95, 1.95]}, "by_charge": {"+2": {"nearest_atoms_Å": {"O": [1.99, 2.0, 2.0, 2.0]}, "guest_off_its_site_Å": 0.01, "largest_move_of_a_host_atom_Å": 0.08, "the_cell's_moment_μB": 0, "highest_filled_orbital": {"eV": -0.11, "percent_on_the_guest": 0}, "lowest_empty_orbital": {"eV": 6.45, "percent_on_the_guest": 35}}, "+1": {"nearest_atoms_Å": {"O": [2.09, 2.09, 2.09, 2.09]}, "guest_off_its_site_Å": 0.0, "largest_move_of_a_host_atom_Å": 0.15, "the_cell's_moment_μB": 1, "moment_on_the_guest_μB": 0.3, "highest_filled_orbital": {"eV": 3.08, "percent_on_the_guest": 35}, "lowest_empty_orbital": {"eV": 6.62, "percent_on_the_guest": 34}}, "0": {"nearest_atoms_Å": {"O": [2.19, 2.19, 2.19, 2.19]}, "guest_off_its_site_Å": 0.01, "largest_move_of_a_host_atom_Å": 0.25, "the_cell's_moment_μB": 0, "highest_filled_orbital": {"eV": 3.54, "percent_on_the_guest": 34}, "lowest_empty_orbital": {"eV": 10.07, "percent_on_the_guest": 8}}}}}, "structure": {"host": {"relaxed_in": "r²SCAN", "relaxed_by": "our DFT code", "origin_choice": 2, "cell": {"a": 8.085}, "sites": [["Mg", "8a", 0.125, 0.125, 0.125], ["Al", "16d", 0.5, 0.5, 0.5], ["O", "32e", 0.2636, 0.2636, 0.2636]], "starting_structure": "a measured one from the Crystallography Open Database"}, "defect_in_r²SCAN": {"supercell_vectors_Å": [[-8.085, -4.042, 4.042], [-4.042, 4.042, 8.085], [-4.042, 8.085, -4.042]], "the_16_nearest_atoms_from_the_guest_by_charge_Å": {"+2": [["O", -1.16, 1.15, -1.16], ["O", 1.16, -1.17, -1.15], ["O", -1.16, -1.17, 1.16], ["O", 1.17, 1.15, 1.17], ["O", 0.89, 3.12, -0.89], ["O", -0.89, 3.12, 0.89], ["O", 0.89, 0.88, -3.12], ["O", -3.12, 0.88, 0.89], ["O", -3.13, -0.9, -0.89], ["O", -0.89, -0.9, -3.12], ["O", -0.89, 0.89, 3.13], ["O", 3.13, 0.89, -0.89], ["O", 3.13, -0.89, 0.89], ["O", 0.89, -0.89, 3.13], ["O", -0.89, -3.14, -0.89], ["O", 0.89, -3.14, 0.89]], "+1": [["O", 1.22, -1.22, -1.22], ["O", 1.22, 1.22, 1.22], ["O", -1.22, -1.22, 1.22], ["O", -1.22, 1.22, -1.22], ["O", 0.89, -3.12, 0.89], ["O", 3.13, 0.89, -0.89], ["O", -0.89, 0.89, 3.13], ["O", -0.89, -3.13, -0.89], ["O", -0.89, 3.13, 0.89], ["O", 0.89, 3.14, -0.89], ["O", 0.89, 0.89, -3.14], ["O", 3.13, -0.9, 0.9], ["O", -3.14, 0.89, 0.89], ["O", 0.9, -0.9, 3.14], ["O", -0.89, -0.89, -3.14], ["O", -3.14, -0.89, -0.89]], "0": [["O", 1.26, 1.27, 1.26], ["O", 1.27, -1.25, -1.27], ["O", -1.27, -1.25, 1.27], ["O", -1.26, 1.28, -1.26], ["O", -0.89, -3.11, -0.89], ["O", 0.89, -3.11, 0.89], ["O", -0.88, 0.89, 3.13], ["O", 3.13, 0.89, -0.88], ["O", -3.14, -0.88, -0.88], ["O", -0.88, -0.88, -3.14], ["O", 0.91, -0.89, 3.15], ["O", 3.15, -0.89, 0.9], ["O", -3.14, 0.91, 0.9], ["O", 0.9, 0.91, -3.15], ["O", -0.89, 3.16, 0.9], ["O", 0.9, 3.16, -0.89]]}}}, "notes": {"on all the methods": ["Charges from +2 to 0 were calculated, in a supercell of 84 atoms whose images lie 9.9 Å apart. There, at one mean-value k-point, away from Γ, VASP relaxed 29 defect structures with PBEsol, and then, with r²SCAN, the best at each charge that the defect held. A relaxation stops, often at its first step in the second functional, once it is predicted to gain under 4 meV more in the first or 8 meV in the second (16 after its first step), and that gain is counted. One that runs out of steps may have up to 50 meV left. The size correction (after Kumagai and Oba) uses a static permittivity of 8.0. Of the structures in PBEsol, 20 began from random distortions, at charges of +2, +1 and 0, and one of these came to no usable end. Where PBEsol left other forms near the best there, the lowest few were relaxed in r²SCAN too. That stage found no clearly lower state that is counted.", "Spin–orbit coupling is left out, and could move a level in the 6p shell of Pb by half an eV or more, though hardly one in its 6s shell. No run was made at a negative charge, since the search stops where PBEsol shows no level of the defect's own for more electrons, so such a state isn't ruled out.", "Only the nearest neighbours are listed, so longer bonds may be left out.", "Every value leaves out spin–orbit coupling, which in r²SCAN hardly changes the host's gap.", "The host was relaxed with its symmetry kept. On a coarser k-mesh that both codes took, VASP's gap with the supercell's PAW files differs from our DFT code's in HSE06 by −0.018 eV (−0.3%), and in DD-RSH-CAM by −0.079 eV (−0.9%). The conduction-band bottom is set by our DFT code's gap, so depths below it from VASP's cells would change by as much against VASP's own.", "DD-RSH-CAM's share of exact exchange comes from the electronic permittivity in r²SCAN, and wasn't made self-consistent. Fitted to the screening in the random-phase approximation on r²SCAN's bands, its inverse range is 1.50 Å⁻¹.", "The search can still miss a lower structure. In 91 settled defects of a random sample, twelve further random starting structures at each charge that they held lowered the least energy at some Fermi level by over 0.1 eV in 11, in r²SCAN's first supercell. The median of those falls was 0.4 eV (17% of the gap), and the largest 1.9 eV. Counting unstable charges too, 27 of 424 states fell by over 0.1 eV. This record's values include no such further random structures.", "To scale any error here, 0.1 eV is 1.4% of this crystal's gap in HSE06. The tests and other runs of ours that the methods' notes cite mostly used earlier builds of the programs."], "on r²SCAN": ["Aligned by the mean electrostatic potential, HSE06's valence-band top lies 0.86 eV below r²SCAN's, and its conduction-band bottom 0.11 eV above r²SCAN's, whose gap is 6.20 eV with the supercell's settings. Unless it is said below, a deep level stays put while those edges move, so its depth changes by that edge's shift.", "With r²SCAN, VASP also relaxed the states that are stable or nearly so in a larger supercell, of 182 atoms whose images lie 12.8 Å apart, and corrected them likewise. That changed their energies by +0.07 eV at +2, +0.01 eV at +1 and −0.11 eV at 0. The results include those changes, while the structures and the relaxation that follows a capture are the first cell's. Any other charge takes the change of the nearest one that was repeated. Counting from the valence-band top, the first cell alone gave (+2/+1) at 2.62 eV; (+1/0) at 3.51 eV. A still larger cell might move (+1/0) and the formation energy by up to as much again, either way.", "At a charge of +2, it has 4 O at 2.01 Å, where Mg had 4 O at 1.94 Å. At a charge of +1, with one unpaired electron and 90% of the atoms' spin on one Pb and four O, it has 4 O at 2.11 Å, where Mg had 4 O at 1.94 Å. At a charge of 0, it has 4 O at 2.19 Å, where Mg had 4 O at 1.94 Å.", "At a charge of +1 the defect can capture an electron from the conduction-band bottom, which frees 3.79 eV. The atoms then move, by 1.0 amu^½ Å in mass-weighted distance, and give 1.01 eV to phonons, so the emission peaks at 2.78 eV. Of that relaxation, 0.45 eV is the correction for the cell's size, mostly for the ions' polarisation beyond it. The motion and its forces are only those within the cell. By the forces that set off that motion, the phonons' mean energy is 91 meV, and so the Huang–Rhys factor is 11. That makes the band 0.71 eV wide at half its height in the cold, and 0.73 eV at 300 K. The two states' parabolas cross 1.9 eV up, which is the classical barrier to capture without light. Any error in HSE06's gap passes into these energies. Stiff modes rule the phonons' mean energy, so the Huang–Rhys factor is a lower bound. In our tests of an earlier version of this method in GaN, emission peaks were 0.15 to 0.9 eV too low, or 4 to 26% of its gap.", "O₂ is taken as no richer than at 1000 K and 1 bar, and all else is at 0 K. With the Fermi level less than 1.50 eV above the valence-band top its energy is below zero, so it would form until it had pushed the Fermi level back.", "HSE06 often makes so wide a gap too narrow, by a few tenths of an eV or, in the widest, by over 2 eV, so levels may lie further from one edge or both than is given, and one just inside the true gap may be missed. The edges' error also passes into the formation energies of charged states, and of those with a shallow or localised carrier.", "The chemical potentials rest on energies at 0 K in r²SCAN, by our DFT code, of the elements, the host and any competing phases, each relaxed within its symmetry and searched for lower magnetic states in small cells. Those phases were picked from lists of known and predicted crystals by earlier calculations and learned potentials' estimates, so one may have been missed. Unmeasured cells that seem to be only the host with a little of the guest weren't counted.", "The formation energy depends only on the difference between the two chemical potentials, and other pairs may give the same."], "on HSE06": ["Our DFT code then relaxed the perfect cell and three of the defect's structures in HSE06, on the same lattice. The perfect cell's atoms hardly moved. The valence-band top and the gap of 7.18 eV are HSE06's by our DFT code for the crystal's own cell, whose atoms were relaxed likewise, but on a k-mesh and with its symmetry kept. That hardly changed the gap.", "At each structure's end our DFT code searched for a lower electronic state, with the net spin free. The atoms were held in that search, so it can miss a state that is lower only once they have moved. For the states that count it found none more than 0.03 eV lower.", "With r²SCAN, VASP also relaxed the states that are stable or nearly so in a larger supercell, of 182 atoms whose images lie 12.8 Å apart, and corrected them likewise. That changed their energies by +0.07 eV at +2, +0.01 eV at +1 and −0.11 eV at 0. HSE06 wasn't run in that cell, and its energies at those charges are given the same changes. A still larger cell might move a level by up to as much again, either way. Any other charge takes the change of the nearest one that was repeated.", "As the Fermi level rises through the gap, the defect's charge goes from +2 to +1, then 0. (+2/+1) lies 2.60 eV above the valence-band top and 4.58 eV below the conduction-band bottom. (+1/0) lies 3.32 eV above the valence-band top and 3.86 eV below the conduction-band bottom. No negative state was found to be stable in the gap.", "Counting from the valence-band top, the study from r²SCAN's energies, in the same gap, has (+2/+1) at 2.56 eV; (+1/0) at 3.40 eV.", "At a charge of +2, it has 4 O at 2.00 Å, where Mg had 4 O at 1.94 Å. At a charge of +1, with one unpaired electron and 87% of the atoms' spin on one Pb and four O, it has 4 O at 2.10 Å, where Mg had 4 O at 1.94 Å. At a charge of 0, it has 4 O at 2.18 Å, where Mg had 4 O at 1.94 Å.", "The defect's own relaxation in HSE06 gained 0.01 eV at +2, 0.02 eV at +1 and 0.00 eV at 0.", "At a charge of +1 the defect can capture an electron from the conduction-band bottom, which frees 3.86 eV. The atoms then move, by 1.0 amu^½ Å in mass-weighted distance, and give 1.14 eV to phonons, so the emission peaks at 2.72 eV. Of that relaxation, 0.45 eV is the correction for the cell's size, mostly for the ions' polarisation beyond it. The motion and its forces are only those within the cell. By the forces that set off that motion, the phonons' mean energy is 92 meV, and so the Huang–Rhys factor is 12. That makes the band 0.76 eV wide at half its height in the cold, and 0.78 eV at 300 K. The two states' parabolas cross 1.6 eV up, which is the classical barrier to capture without light. Any error in HSE06's gap passes into these energies. Stiff modes rule the phonons' mean energy, so the Huang–Rhys factor is a lower bound. This hybrid's light, as it's calculated here, wasn't checked against measurement.", "HSE06 often makes so wide a gap too narrow, by a few tenths of an eV or, in the widest, by over 2 eV, so levels may lie further from one edge or both than is given, and one just inside the true gap may be missed."], "on DD-RSH-CAM": ["Our DFT code then relaxed the perfect cell and three of the defect's structures in DD-RSH-CAM, on the same lattice. The perfect cell's atoms moved by up to 0.01 Å, which gained 0.05 eV, and the defect's structures were given the same moves beforehand. The valence-band top and the gap of 9.24 eV are DD-RSH-CAM's by our DFT code for the crystal's own cell, whose atoms were relaxed likewise, but on a k-mesh and with its symmetry kept. That narrowed the gap by 0.02 eV. DD-RSH-CAM's share of exact exchange falls from 100% at short range to 34% at long range, which is the inverse of the crystal's electronic permittivity, and is half way between at 0.3 Å.", "At each structure's end our DFT code searched for a lower electronic state, with the net spin free. The atoms were held in that search, so it can miss a state that is lower only once they have moved. For the states that count it found none more than 0.03 eV lower.", "With r²SCAN, VASP also relaxed the states that are stable or nearly so in a larger supercell, of 182 atoms whose images lie 12.8 Å apart, and corrected them likewise. That changed their energies by +0.07 eV at +2, +0.01 eV at +1 and −0.11 eV at 0. DD-RSH-CAM wasn't run in that cell, and its energies at those charges are given the same changes. A still larger cell might move a level by up to as much again, either way. Any other charge takes the change of the nearest one that was repeated.", "As the Fermi level rises through the gap, the defect's charge goes from +2 to +1, then 0. (+2/+1) lies 4.08 eV above the valence-band top and 5.16 eV below the conduction-band bottom. (+1/0) lies 4.72 eV above the valence-band top and 4.51 eV below the conduction-band bottom. No negative state was found to be stable in the gap.", "Counting from the valence-band top, the study from r²SCAN's energies, in HSE06's gap of 7.2 eV, has (+2/+1) at 2.56 eV; (+1/0) at 3.40 eV. That puts (+2/+1) 4.63 eV and (+1/0) 3.79 eV below HSE06's conduction-band bottom.", "At a charge of +2, it has 4 O at 2.00 Å, where Mg had 4 O at 1.95 Å. At a charge of +1, with one unpaired electron and 91% of the atoms' spin on one Pb and four O, it has 4 O at 2.09 Å, where Mg had 4 O at 1.95 Å. At a charge of 0, it has 4 O at 2.19 Å, where Mg had 4 O at 1.95 Å.", "The defect's own relaxation in DD-RSH-CAM gained 0.04 eV at +2, 0.05 eV at +1 and 0.01 eV at 0.", "At a charge of 0 the defect can capture a hole from the valence-band top, which frees 4.72 eV. The atoms then move, by 1.1 amu^½ Å in mass-weighted distance, and give 1.15 eV to phonons, so the emission peaks at 3.57 eV. Of that relaxation, 0.45 eV is the correction for the cell's size, mostly for the ions' polarisation beyond it. The motion and its forces are only those within the cell. By the forces that set off that motion, the phonons' mean energy is 87 meV, and so the Huang–Rhys factor is 13. That makes the band 0.74 eV wide at half its height in the cold, and 0.77 eV at 300 K. The two states' parabolas cross 2.8 eV up, which is the classical barrier to capture without light. Any error in DD-RSH-CAM's gap passes into these energies. Stiff modes rule the phonons' mean energy, so the Huang–Rhys factor is a lower bound. This hybrid's light, as it's calculated here, wasn't checked against measurement.", "In our tests on oxides of Zn, Cd or main-group metals, DD-RSH-CAM's gap was usually wider than the measured one, in nine of them by 0.7 eV on average. So this gap may be too wide, and levels may lie nearer one edge or both than is given."]}, "run_times": ["HSE06 single point, with a search for lower states, in our DFT code, 2 runs (84 atoms): 163 to 183 s each on 8 vCPUs (AMD EPYC, Intel Xeon).", "HSE06 relaxation, with a search for lower states, in our DFT code, 4 runs (84 atoms): 75 to 2,266 s each on 8 vCPUs (AMD EPYC, Intel Xeon).", "HSE06 band edges of the host in our DFT code (14 atoms): 12 s on 16 vCPUs (AMD EPYC).", "HSE06 relaxation of the host's own cell in our DFT code (14 atoms): 20 s on 8 vCPUs (AMD EPYC).", "HSE06 band edges of the host in our DFT code (14 atoms): 80 s on 8 vCPUs (Intel Xeon).", "DD-RSH-CAM single point, with a search for lower states, in our DFT code, 2 runs (84 atoms): 335 to 503 s each on 8 vCPUs (AMD EPYC, Intel Xeon).", "DD-RSH-CAM relaxation, with a search for lower states, in our DFT code, 4 runs (84 atoms): 305 to 1,739 s each on 8 vCPUs (AMD EPYC, Intel Xeon).", "DD-RSH-CAM band edges of the host in our DFT code (14 atoms): 18 s on 16 vCPUs (AMD EPYC).", "DD-RSH-CAM relaxation of the host's own cell in our DFT code (14 atoms): 108 s on 8 vCPUs (Intel Xeon).", "DD-RSH-CAM band edges of the host in our DFT code (14 atoms): 52 s on 8 vCPUs (AMD EPYC).", "HSE06 single point of a reference in our DFT code, 2 runs (1 to 2 atoms): 18 to 24 s each on 8 vCPUs (AMD EPYC).", "r²SCAN single point, with a search for lower states, in our DFT code, 4 runs (84 atoms): 34 to 259 s each on 8 vCPUs (AMD EPYC, Intel Xeon).", "r²SCAN single point of a reference in our DFT code, 2 runs (1 to 2 atoms): 4 s each on 8 vCPUs (AMD EPYC).", "G₀W₀ of the host in our DFT code (14 atoms): 7 s on 16 vCPUs (AMD EPYC).", "G₀W₀ of a doped supercell in our DFT code, 2 runs (84 atoms): 42 to 353 s each on 16 vCPUs (AMD EPYC, Intel Xeon)."]}